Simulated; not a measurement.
{"formula": "Cd2Zn2Te3Se", "space_group": "C2", "property": "band gap under pressure", "method": {"name": "r²SCAN+rVV10, from cells of slightly less and more volume with the shape and atoms relaxed, at 0 K", "program": "dft", "known_error": "In our tests of r²SCAN on nine mostly stiff crystals without moments, the gap's dE/d ln V was on average 1.0 eV from the measured one and its dE/dP 7 meV per GPa, though a soft crystal's error per GPa can be many times that."}, "notes": ["The slopes leave out spin–orbit coupling, which can change them.", "The remaining notes are on the crystal's structure and ground state.", "The gap in r²SCAN+rVV10 is typically 20 to 30% too narrow, by our tests.", "With spin–orbit coupling a gap in r²SCAN+rVV10 is usually too narrow, so it needn't be nearer the real one than the gap without."], "structure": {"cell": {"a": 13.68, "b": 6.223, "c": 6.215, "beta": 116.54}, "sites": [["Cd", "4c", 0.1208, 0, 0.8609], ["Zn", "4c", 0.12, 0.4766, 0.3829], ["Te", "2a", 0, 0.711, 0], ["Te", "4c", 0.2501, 0.2364, 0.2751], ["Se", "2b", 0, 0.2624, 0.5]], "relaxed_in": "r²SCAN+rVV10", "starting_structure": "a calculated one from the Open Quantum Materials Database"}, "values": {"gap_slope_with_pressure_meV_per_GPa": 66.5, "gap_slope_with_log_volume_eV": -3.33, "least_direct_gap_slope_with_log_volume_eV": -3.33, "hydrostatic_bulk_modulus_GPa": 50.2}, "ground_state": {"method": "r²SCAN+rVV10", "program": "dft", "energy_above_hull_meV_per_atom": 23, "band_gap_eV": 1.31, "band_gap_with_spin_orbit_eV": 1.1, "magnetic_order": "none"}, "notes_on_the_results": {"notes": ["With 2% less and more volume (steps of 0.02 in ln V), and the shape and atoms relaxed, the pressure changes by +1.05 and −0.96 GPa, which is a bulk modulus of 50.2 GPa. Each 1% of volume changes a by 0.36%, b by 0.31% and c by 0.32%, and the angles too.", "The r²SCAN+rVV10 gap changes by +66 meV when squeezed and by −67 meV when stretched, so dE/d ln V is −3.33 eV and dE/dP is 66.5 meV per GPa.", "The gap stays direct, so the least direct gap has nearly the same slope."]}, "run_times": {"this_property": ["r²SCAN+rVV10 relaxation in a fixed cell, 7 runs (8 atoms, 180 k-points): from 12 s (1 step) to 28 s (4 steps) on 16 vCPUs (AMD EPYC), summing to 2.4 min.", "r²SCAN+rVV10 single point with band energies, 3 runs (8 atoms, 36 k-points, bands at 58 k-points): 23 s each on 4 vCPUs (AMD EPYC), summing to 69 s.", "Together these used 44 vCPU-minutes."]}}